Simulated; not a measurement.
{"formula": "Ca2Ti3O8", "space_group": "C2/m", "property": "point defect", "of": {"defect": "Al on Ti's site", "site": ["Ti", "2a", 0, 0, 0]}, "method": {"name": "HSE06 supercell at one k-point, with the atoms held where r²SCAN left them after a search in PBEsol, and corrected for its size", "program": "VASP 6.6.1, with our DFT code for the band gap and the permittivities, and pydefect 0.10.1 for the correction", "known_error": "Only two deep acceptors' levels were checked, which were 0.06 and 0.13 eV deeper than measured."}, "notes": ["Charges from +1 to −1 were calculated, in a supercell of 78 atoms whose images lie 10.1 Å apart. There, at one mean-value k-point, away from Γ, VASP relaxed eleven defect structures with PBEsol, and then, with r²SCAN, the best at each charge that the defect held. A relaxation stops, often at its first step in the second functional, once it is predicted to gain under 4 meV more in the first or 8 meV in the second, and that gain is counted. One that runs out of steps may have up to 50 meV left. The size correction (after Kumagai and Oba) uses a static permittivity of 11 to 65 by axis. Of two sites it is on the one that is lowest at a charge of −1, by 0.15 eV in PBEsol. Its other charges were started only there, and on another site its levels may differ.", "Each charge's spin was chosen at a k-point that splits degenerate levels, and in PBEsol unless another came close there, so a higher one may be the true one. Only the nearest neighbours are listed, so longer bonds may be left out.", "In such a compound of Ti, HSE06's gap may be too wide as well as too narrow, and the levels' depths err with it.", "The remaining notes are on the crystal's structure and ground state.", "In a wide-gap oxide of Ti, V, Nb, Ta, Mo or W, the gap in r²SCAN is typically 0 to 15% below the measured edge of absorption, by our tests."], "caution": "Some of these results are doubtful; see the notes after them.", "structure": {"cell": {"a": 11.134, "b": 6.07, "c": 5.05, "beta": 110.51}, "sites": [["Ca", "4i", 0.2747, 0, 0.8382], ["Ti", "2a", 0, 0, 0], ["Ti", "4h", 0, 0.2662, 0.5], ["O", "4i", 0.0994, 0, 0.4054], ["O", "4i", 0.3965, 0, 0.548], ["O", "8j", 0.1037, 0.2201, 0.8933]], "relaxed_in": "r²SCAN", "starting_structure": "a calculated one from the Materials Project"}, "values": {"host_band_gap_eV": 4.42, "stable_charges": null, "transition_levels": [{"charges": "+1/0", "above_valence_band_eV": null, "below_conduction_band_eV": null}, {"charges": "0/-1", "above_valence_band_eV": 0.98, "below_conduction_band_eV": 3.44}]}, "ground_state": {"method": "r²SCAN", "program": "our DFT code", "energy_above_hull_meV_per_atom": 9, "magnetic_order": "none"}, "notes_on_the_results": {"notes": ["VASP then ran HSE06 on three of the defect's structures and on the perfect cell, with the atoms held. Those are the states that were stable in r²SCAN or might become so, and the hybrid hasn't tested any other charge. The valence-band top is the perfect cell's highest level, moved by r²SCAN's step from its k-point to the true top, and the gap of 4.4 eV is HSE06's by our DFT code.", "The study in r²SCAN has these doubts. At a charge of +1, but for the move of the valence-band top to HSE06's, holes are bound hardly more deeply than in the perfect crystal, if at all, and may lie on the host. So that charge isn't counted. Whether a charge more positive than 0 is stable isn't known, since that turns on an energy that this method can't give. The hybrid ran only on its structures, so a level beside a charge of +1 isn't settled here either.", "As the Fermi level rises through the gap, the defect's charge seems to go from +1 to 0, then −1. (+1/0) isn't settled, and came out 0.62 eV above the valence-band top and 3.80 eV below the conduction-band bottom. (0/−1) lies 0.98 eV above the valence-band top and 3.44 eV below the conduction-band bottom.", "Counting from the valence-band top, the study from r²SCAN's energies, in the same gap, has (+1/0) at 0.71 eV; (0/−1) at 1.01 eV. Not all of that study's levels are settled.", "At a charge of −1, it has 6 O at 1.92 Å, where Ti had 6 O at 1.96 Å. At a charge of 0, with one unpaired electron and 87% of the atoms' spin on two O, it has 6 O at 1.86 to 1.95 Å, where Ti had 6 O at 1.96 Å. At a charge of +1, with two unpaired electrons and 86% of the atoms' spin on four O, it has 6 O at 1.85 to 1.94 Å, where Ti had 6 O at 1.96 Å."]}, "run_times": {"this_property": ["Our DFT code, r²SCAN single point (13 atoms, 60 k-points): 7 s on 4 vCPUs (Intel Xeon 6975P-C).", "Our DFT code, HSE06 single point with band energies (13 atoms, 32 k-points, bands at 7 k-points): 51 s on 16 vCPUs (AMD EPYC).", "Our DFT code, r²SCAN single point with band energies (13 atoms, 135 k-points, bands at 4 k-points): 11 s on 4 vCPUs (AMD EPYC).", "Our DFT code, r²SCAN DFPT Γ-point phonons, permittivity and Born charges with their ground state (13 atoms, 60 k-points, further k-points of its own for the field's response): 38 s on 4 vCPUs (AMD EPYC 9R45).", "pydefect, finite-size charge corrections, 13 runs: 2 to 3 s each on 4 vCPUs, summing to 36 s.", "Its runs, timed or not, include those on the perfect crystal, and the semilocal search for the defect's structures."]}}